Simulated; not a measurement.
{"material": "amorphous La₅₉Hf₃₁Pb₅Te₅ oxide", "nominal_atomic_percent": {"Hf": 11.68, "La": 22.22, "O": 62.34, "Pb": 1.88, "Te": 1.88}, "how_its_cells_were_made": "The learned potential PET-MAD-S 1.6 cooled 6 melts of about 99 atoms (starting temperature 4200 to 4500 K) at 93 to 290 K/ps, with its pressure corrected to DFT's, to 45% of their starting temperature, and then to 300 K in a few ps. VASP, in r²SCAN+rVV10 without spin, then relaxed each glass's atoms and volume at 0 K. Springs kept the hot anions from pairing. So fast a quench leaves more disorder than a real glass has, and the composition may really crystallise or unmix.", "cells": 6, "density": {"method": "The volume that VASP's r²SCAN+rVV10 gave after the learned potential's quench.", "known_error": "It was 4% from the measured density (root mean square) in 45 oxide glasses and dense films.", "g_per_cm3": 7.15}, "thermal_conductivity": {"method": "Calculated by the harmonic theory of Allen and Feldman, in r²SCAN+rVV10 without spin, by our plane-wave PAW DFT code. That relaxed each cell's atoms again at its volume, to 0.003 eV/Å, and found its force constants by perturbation theory, at 500 eV and Γ. They were interpolated to 4×4×4 wavevectors, with the long-ranged forces of the Born charges. A mode's diffusivity sums its couplings to the others by the heat flux, and we gave that sum's delta function a Gaussian's standard deviation of 0.85 to 0.88 meV, which is four spacings of the lower half of the modes. The modes have Bose–Einstein statistics, and the structure is frozen at every temperature. Anharmonicity, the long free paths of sound waves, any electrons' heat and a film's interfaces are left out.", "known_error": "It usually reads low, and it failed its check on films. For about 55 bulk oxide glasses at room temperature, it gave a median 0.8 of the measured value, and 0.65 to 1.1 for eight in ten. About a quarter of those were measured as diffusivities, which we multiplied by our own heat capacities. For 19 oxide and nitride films the median was 0.8 too, but that range was 0.5 to 1.6, and it predicted the changes between one laboratory's films no better than assuming none. In–Zn and In–Ga–Zn oxides read 0.45 to 0.75, and no oxide of Hf or Zr could be checked. Other temperatures are nearly unchecked, and the cold values can be much lower still, as Si₃N₄'s was at 100 K.", "numerical_tests": "In tests on three to fourteen oxide cells each, other k-points, a higher cutoff or HSE06 moved the value at 300 K by under 2%. Twice the atoms moved Al₂O₃'s by 2%, and SiO₂'s by −1 ± 8%. VASP's force constants, with our own sum, agreed within 3% in two cells.", "cautions": ["Some of these results are doubtful; see the notes after them."], "at_300_k_w_per_m_k": 0.696, "its_standard_error_over_the_cells": 0.01, "by_cell_at_300_k_w_per_m_k": {"1": 0.735, "2": 0.667, "3": 0.664, "4": 0.666, "5": 0.742, "6": 0.7}, "thermal_diffusivity_at_300_k_mm2_per_s": 0.322, "by_temperature_w_per_m_k": {"100 K": 0.391, "150 K": 0.515, "200 K": 0.6, "250 K": 0.657, "300 K": 0.696, "400 K": 0.741, "500 K": 0.765, "600 K": 0.779}, "notes_on_the_results": {"cautions": ["In cell 5, the Bragg reflections are near or over our limit for a glass, so there may be some crystalline order.", "In cells 3 and 5, some interpolated modes away from Γ are imaginary, and are left out."]}}, "minimum_thermal_conductivity": {"method": "Cahill and Pohl's formula, for comparison, with the speeds of sound from Voigt's averages of VASP's r²SCAN+rVV10 elastic constants. For those a learned potential proposed how the ions follow a strain.", "known_error": "For about 75 oxides and nitrides, the value at 300 K was a median 1.0 times the measured one, and 0.7 to 1.6 for eight in ten. Such cells' Young's moduli average about a fifth under the measured ones, so the speeds are probably a tenth low.", "longitudinal_and_transverse_speeds_km_per_s": [4.24, 2.18], "at_300_k_w_per_m_k": 0.71, "at_high_temperature_w_per_m_k": 0.76}, "thermodynamics": {"method": "Our harmonic sums over the same r²SCAN+rVV10 modes of our DFT code, at constant volume.", "known_error": "They weren't checked against measurements. They leave out anharmonicity, expansion, the glass transition and the configurational entropy.", "heat_capacity_j_per_g_k": {"100 K": 0.151, "150 K": 0.211, "200 K": 0.253, "250 K": 0.282, "300 K": 0.302, "400 K": 0.326, "500 K": 0.339, "600 K": 0.347}, "vibrational_entropy_at_300_k_j_per_k_and_mole_of_atoms": 25.0, "zero_point_energy_mev_per_atom": 54.4}, "vibrations": {"method": "Our sums over the same harmonic r²SCAN+rVV10 modes and Allen–Feldman diffusivities of our DFT code, with the cells pooled. A participation ratio is 1 where all atoms share a mode's energy equally.", "known_error": "They weren't checked against measurements. In four cells of various glasses, VASP's wavenumbers agreed within about 5 cm⁻¹ (root mean square). So small a cell describes the lowest band poorly, and overstates a localised mode's participation ratio.", "columns": ["per cent of the modes", "their mean diffusivity in mm²/s", "per cent of the conductivity at 300 K", "their mean participation ratio at Γ", "per cent of the infrared intensity at Γ, by the Born charges of every cell"], "by_wavenumber_per_cm": {"0 to 50": [3.5, 0.656, 8.6, 0.2, 0.4], "50 to 100": [12.2, 0.415, 18.9, 0.27, 1.7], "100 to 150": [12.6, 0.357, 16.5, 0.31, 3.5], "150 to 200": [10.6, 0.282, 10.7, 0.36, 6.4], "200 to 250": [9.2, 0.226, 7.2, 0.37, 11.2], "250 to 300": [8.8, 0.271, 7.8, 0.33, 22.5], "300 to 350": [8.3, 0.303, 7.8, 0.32, 19.2], "350 to 400": [7.3, 0.299, 6.3, 0.31, 9.9], "400 to 450": [6.0, 0.277, 4.5, 0.29, 6.5], "450 to 500": [5.5, 0.309, 4.2, 0.27, 5.2], "500 to 550": [4.8, 0.298, 3.3, 0.26, 4.9], "550 to 600": [4.1, 0.283, 2.4, 0.23, 3.8], "600 to 650": [2.5, 0.258, 1.2, 0.17, 2.2], "650 to 700": [1.9, 0.138, 0.4, 0.12, 1.0], "700 to 750": [1.7, 0.083, 0.2, 0.09, 0.8], "750 to 800": [0.9, 0.047, 0.1, 0.05, 0.7], "800 to 850": [0.1, 0.004, 0.0, 0.03, 0.0]}}, "dielectric_response": {"method": "Perturbation theory in r²SCAN+rVV10 by our DFT code, on a shifted 2×2×2 mesh, with the ions' part from the harmonic modes at Γ. One soft mode can dominate that part in a cell, so these are medians over every cell.", "known_error": "These weren't themselves checked against measurements. In 356 oxide cells both constants were a median 2% above those of a method in VASP, whose static constant erred by about 25% against measured oxides. That one was 1.6 to 1.8 times too high for five of nine films with much La or Zr, and only 0.4 to 0.6 of the four highest measured constants, those of Nb₂O₅, SrTa₂O₆, LaLuO₃ and a bismuth borate.", "electronic_dielectric_constant": 4.29, "static_dielectric_constant": 24.1, "mean_born_charges_e": {"Hf": 4.79, "La": 4.15, "O": -2.57, "Pb": 2.75, "Te": 3.71}}, "notes_on_the_results": {"remarks": ["1 of the 6 melts showed Bragg peaks at first, and ended amorphous only when cooled again, faster."]}, "run_times": ["r²SCAN+rVV10 relaxation, perturbation theory with a field and Allen–Feldman sums in our DFT code, 6 runs (98 to 101 atoms): 798 to 1,259 s each on 16 vCPUs (AMD EPYC)."]}